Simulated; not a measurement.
{"formula": "Ba3ScTa2O9", "space_group": "P-3m1", "property": "Bader charges", "method": {"name": "r²SCAN, with Bader's analysis of the density", "program": "our DFT code", "known_error": "In our tests on over 100 crystals, our DFT code's and VASP's mean charges of an element differed by 0.01 e in the median, and by about 0.3 e at most, in perchlorates, where our DFT code's match a calculation with all the electrons."}, "notes": ["A Bader charge is not an oxidation state: in a salt it's usually smaller, and in an alloy it also counts how the atoms share the space.", "Our own script averages the atoms' charges, and gives any maximum of the density on a bond between two like atoms of a non-metal or metalloid to those atoms.", "Electrons between the atoms, as in an electride, count as an atom's unless the density has a maximum there.", "The values leave out spin–orbit coupling."], "structure": {"cell": {"a": 5.815, "c": 7.121}, "sites": [["Ba", "1a", 0, 0, 0], ["Ba", "2d", "1/3", "2/3", 0.3368], ["Sc", "1b", 0, 0, 0.5], ["Ta", "2d", "1/3", "2/3", 0.8311], ["O", "3e", 0.5, 0, 0], ["O", "6i", 0.1714, 0.8286, 0.6741]], "relaxed_in": "r²SCAN", "starting_structure": "a calculated one from the Alexandria database"}, "values": {"mean_charges_e": {"Ba": 1.57, "Sc": 2.04, "Ta": 2.81, "O": -1.37}, "mean_basin_volumes_Å3": {"Ba": 21.5, "Sc": 8.5, "Ta": 9.4, "O": 13.0}}, "ground_state": {"method": "r²SCAN", "program": "our DFT code", "energy_above_hull_meV_per_atom": 16, "magnetic_order": "none"}, "notes_on_the_results": {"notes": ["The remaining notes are on the crystal's structure and ground state.", "The ground state's Fermi level lies about 0.5 eV above a gap of about 3.5 eV, with 1 electron between them for every 15 atoms."]}, "run_times": {"this_property": ["Our DFT code, r²SCAN single point with Bader charges (15 atoms, 525 k-points): 9 s on 16 vCPUs (AMD EPYC)."]}}